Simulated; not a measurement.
{"formula": "ZnMnIn2O6", "space_group": "R3", "property": "Bader charges", "method": {"name": "r²SCAN+U (U = 1.7 eV on Mn), with Bader's analysis of the density", "program": "our DFT code", "known_error": "In our tests on over 100 crystals, our DFT code's and VASP's mean charges of an element differed by 0.01 e in the median, and by about 0.3 e at most, in perchlorates, where our DFT code's match a calculation with all the electrons."}, "notes": ["A Bader charge is not an oxidation state: in a salt it's usually smaller, and in an alloy it also counts how the atoms share the space.", "Our own script averages the atoms' charges, and gives any maximum of the density on a bond between two like atoms of a non-metal or metalloid to those atoms.", "The remaining notes are on the crystal's structure and ground state.", "In our tests on oxides, the gap in r²SCAN with a U missed measured ones by 0.5 eV on average, and was about as often too wide as too narrow.", "r²SCAN+U can choose the wrong magnetic order, or give one to a crystal that really has none."], "structure": {"cell": {"a": 5.267, "c": 13.866}, "sites": [["Zn", "3a", 0, 0, 0], ["Mn", "3a", 0, 0, 0.4836], ["In", "3a", 0, 0, 0.2723], ["In", "3a", 0, 0, 0.7801], ["O", "9b", 0.0036, 0.6225, 0.2207], ["O", "9b", 0.0599, 0.3712, 0.0605]], "relaxed_in": "r²SCAN+U (U = 1.7 eV on Mn)", "starting_structure": "a calculated one from the Alexandria database"}, "values": {"mean_charges_e": {"Zn": 1.37, "Mn": 2.0, "In": 1.97, "O": -1.22}, "mean_basin_volumes_Å3": {"Zn": 9.0, "Mn": 6.8, "In": 11.8, "O": 11.9}}, "ground_state": {"method": "r²SCAN+U", "program": "our DFT code", "energy_above_hull_meV_per_atom": 50, "magnetic_order": "ferromagnetic"}, "run_times": {"this_property": ["Our DFT code, r²SCAN+U single point with Bader charges (10 atoms, 8×8×8 k-mesh, spin-polarised): 26 s on 16 vCPUs (AMD EPYC)."]}}